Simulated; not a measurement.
{"material": "amorphous SiO₂/largely crystalline HfO₂ with an oxide layer of 75% B and 25% Hg", "family": "dipole layers between amorphous silica and largely crystalline hafnia", "design": {"dopant": "Hg", "codopant": "B", "share": 75}, "added_cations_1e14_per_cm2": {"B": 5.44, "Hg": 1.81}, "method": "Learned potentials made this structure. NEP89 quenched the two films, and PET-MAD relaxed them, and then, with every mass set to 25 u, melted the middle of the stack at 5000 K, held it at 3200 K for 4.5 ps, cooled it to 1400 K in 9 ps and then to 100 K, and relaxed it. r²SCAN at 500 eV (PAW, Γ point, dipole correction) then relaxed it for up to 12 steps, towards 0.12 eV/Å. Atoms tagged 0 stayed where the potentials put them, and those tagged 2 moved as one body. The undoped stacks' and crystalline oxides' values were calculated beforehand in the DFT code, with the same PAW files. A threshold shift is the vacuum step of a blank, which is the same stack with a layer of HfO₂, less this stack's.", "check_against_measurements": "This method missed its check: for six elements, differences between mean shifts were 0.32 V off, where 0.25 was allowed and predicting no change gives 0.44. That supports a large change's direction, and not its size. The other quantities are unchecked. No measured shift was compared for B. No measured shift was compared for Hg.", "limits": "There is no silicon channel, gate metal or fixed charge, and the layer was put at the interface by hand. The potentials have no explicit long-range electrostatics. PET-MAD's energies favour large dipoles more than r²SCAN's do, so it probably exaggerates differences between layers. The slab's free faces can set its gap. The melt's height is fixed by an assumed volume for each oxide, which the added thickness mostly repeats.", "note": "This is one small glass. Its step scatters from glass to glass by 0.6 to 1.2 V, depending on the layer, so only the mean of many is a prediction. A state's shares are as the DFT code divides it among the atoms, and another division would give other shares.", "zero_of_the_shifts": "The blank only adds HfO₂ to HfO₂, which should shift nothing, yet its vacuum step lies 0.26 ± 0.05 V from that of the stack with no layer, for an unknown cause. So the zero of these shifts is unsure by about that much, and those from the blank were mostly more negative than the measured ones.", "threshold_shift_of_all_cells_V": {"mean": -0.563, "standard_error": 0.1, "cells": 96, "mean_from_the_stack_with_no_layer": -0.303}, "left_out_of_the_mean_because": "the gap was under 0.2 eV", "r2SCAN": {"vacuum_step_hafnia_less_silica_eV": -1.29, "slab_gap_eV": 0.109, "highest_filled_state_shares": {"Si": 0.0, "O": 0.86, "Hf": 0.03, "B": 0.03, "Hg": 0.08}, "lowest_empty_state_shares": {"Si": 0.0, "O": 0.47, "Hf": 0.03, "B": 0.01, "Hg": 0.49}, "threshold_shift_V": -0.254, "largest_force_left_eV_per_angstrom": 1.863, "dopants": {"B": {"effective_coordination_number": 2.98, "oxygen_bond_angstrom": 1.376, "share_of_its_oxygens_on_Si": 0.5, "share_of_its_oxygens_on_Hf": 0.25}, "Hg": {"effective_coordination_number": 2.0, "oxygen_bond_angstrom": 2.153, "share_of_its_oxygens_on_Si": 0.0, "share_of_its_oxygens_on_Hf": 0.5}}, "Si_O_Si_bridges": 44, "oxygens_on_one_Si": 8, "O_O_bonds": 0}, "structure_from_the_learned_potentials": {"cell_angstrom": [10.5, 10.5, 29.0], "elements": "Si O Si Si Si O O O O Si O O Si O O O O O Si O O Si O O Si Si O Si O Si O O O O Si O O Si O Si O O O Si Si O Si Si Si O Si O O O Si O O O O O O O O Si O O O O O Si O O Hf O Hf O O O O O O Hf O O O Hf Hf O Hf O O Hf Hf Hf O O Hf O Hf O O Hf Hf Hf O Hf O O O Hf O O Hf Hf Hf O O O O O O Hf O O Hf O O O O O O O O O O Hf O O Hf Hf O O O O O O O O O O B O B B O B O O B Hg Hg O B", "tags": "0000100111000100000111001101100111011011100001101100001110011011110010002212121222122121222221112111211221222211221221211221112222211111121111111111111111111111111", "positions_angstrom": [[8.664, 9.329, 6.337], [10.185, 8.838, 6.276], [7.684, 6.596, 6.19], [7.259, 2.282, 8.616], [7.345, 9.405, 12.884], [2.057, 10.131, 6.258], [5.978, 1.662, 7.822], [7.584, 8.604, 16.214], [4.387, 7.726, 11.988], [2.814, 2.378, 9.234], [9.453, 3.037, 5.343], [3.985, 9.291, 7.733], [4.941, 5.082, 6.363], [9.824, 9.807, 9.764], [10.035, 4.465, 7.592], [1.264, 8.725, 8.321], [8.048, 9.364, 7.857], [1.68, 3.224, 8.389], [7.469, 8.053, 8.656], [2.935, 5.54, 11.273], [3.567, 7.356, 9.561], [2.18, 0.614, 11.678], [6.226, 5.941, 5.847], [8.746, 0.332, 5.726], [5.284, 4.418, 9.312], [4.08, 6.556, 10.884], [8.416, 2.32, 7.5], [8.891, 0.39, 10.532], [4.151, 3.27, 9.455], [5.539, 1.998, 6.276], [4.389, 0.881, 6.006], [9.515, 6.72, 11.81], [0.92, 7.593, 10.588], [7.761, 1.186, 9.687], [3.386, 0.126, 7.047], [3.472, 10.386, 12.316], [0.437, 5.114, 9.968], [2.026, 5.938, 6.21], [8.159, 10.099, 11.697], [4.607, 9.358, 11.836], [6.759, 3.686, 9.257], [6.88, 1.986, 5.353], [7.811, 8.13, 5.588], [4.512, 8.522, 9.034], [0.859, 4.606, 8.506], [9.776, 1.565, 11.22], [9.307, 2.574, 12.397], [1.22, 8.806, 6.7], [0.398, 6.175, 11.219], [5.297, 5.573, 10.438], [9.922, 4.499, 5.963], [8.8, 5.603, 5.568], [1.813, 5.718, 7.811], [5.887, 7.891, 8.515], [7.968, 6.872, 11.586], [2.414, 1.942, 10.753], [5.812, 9.863, 12.761], [4.932, 5.23, 7.966], [3.539, 5.602, 5.744], [1.675, 10.026, 10.616], [1.291, 0.938, 12.97], [0.9, 5.006, 5.447], [4.848, 9.573, 10.234], [0.753, 8.993, 9.828], [7.801, 7.706, 10.187], [7.308, 7.789, 12.719], [4.967, 3.49, 6.052], [1.839, 7.519, 5.957], [0.316, 8.846, 16.527], [8.409, 1.913, 5.929], [7.998, 6.759, 7.804], [3.024, 1.074, 8.291], [6.216, 5.242, 22.131], [7.328, 3.492, 21.841], [4.492, 10.406, 19.419], [10.049, 10.489, 21.643], [7.376, 5.355, 11.791], [7.659, 1.742, 23.655], [5.978, 6.939, 18.044], [4.85, 1.739, 23.607], [10.048, 3.484, 21.639], [3.552, 10.489, 23.23], [1.374, 1.793, 15.224], [2.08, 10.488, 21.838], [7.33, 10.494, 21.841], [1.755, 8.937, 17.95], [0.964, 1.739, 22.12], [5.977, 5.208, 20.032], [0.966, 8.739, 22.123], [2.408, 8.74, 23.653], [2.407, 1.742, 23.646], [8.804, 3.489, 23.228], [0.966, 5.238, 22.121], [9.797, 3.48, 19.53], [8.658, 1.76, 19.868], [8.362, 0.096, 18.002], [6.217, 8.743, 22.129], [2.465, 5.563, 16.323], [9.895, 6.982, 19.486], [1.089, 5.577, 12.572], [4.8, 10.492, 21.647], [4.698, 7.042, 19.544], [1.896, 5.05, 18.223], [8.803, 10.491, 23.23], [7.661, 5.24, 23.657], [1.956, 1.74, 18.387], [10.102, 1.74, 23.599], [4.85, 5.24, 23.606], [2.078, 6.989, 21.839], [6.214, 1.742, 22.13], [5.911, 0.01, 18.05], [3.436, 8.567, 19.349], [3.553, 6.988, 23.231], [3.55, 3.489, 23.23], [9.761, 10.489, 19.507], [10.047, 6.988, 21.639], [4.85, 8.739, 23.603], [3.084, 0.092, 17.901], [2.407, 5.239, 23.652], [0.69, 8.812, 19.923], [5.954, 1.776, 20.002], [8.806, 6.989, 23.231], [7.66, 8.745, 23.656], [0.72, 1.809, 20.04], [4.559, 3.476, 19.446], [0.711, 5.131, 20.012], [4.799, 6.989, 21.646], [10.102, 5.237, 23.596], [4.799, 3.489, 21.648], [2.079, 3.491, 21.834], [10.102, 8.734, 23.599], [8.509, 6.814, 17.998], [3.493, 5.376, 19.434], [5.943, 8.744, 19.999], [3.163, 3.36, 17.923], [7.282, 8.742, 18.139], [8.692, 5.214, 19.898], [7.328, 6.993, 21.846], [7.215, 1.747, 18.423], [7.288, 5.229, 18.444], [3.446, 1.71, 19.81], [8.693, 8.706, 19.645], [5.936, 3.494, 18.019], [9.472, 4.139, 11.902], [0.965, 6.886, 18.217], [9.449, 8.036, 14.806], [1.096, 7.086, 15.127], [0.647, 3.446, 17.998], [2.846, 7.875, 16.586], [7.997, 9.818, 14.273], [8.369, 8.811, 15.164], [8.38, 3.489, 18.002], [0.746, 1.624, 14.038], [0.13, 8.001, 15.503], [10.001, 2.214, 13.796], [2.172, 6.882, 15.972], [7.67, 2.972, 12.46], [3.194, 4.757, 13.474], [8.086, 4.241, 12.029], [2.261, 3.667, 14.985], [5.031, 2.175, 15.054], [0.605, 0.227, 18.076], [2.414, 5.258, 12.531]]}, "structure_after_r2SCAN": {"cell_angstrom": [10.5, 10.5, 29.0], "elements": "Si O Si Si Si O O O O Si O O Si O O O O O Si O O Si O O Si Si O Si O Si O O O O Si O O Si O Si O O O Si Si O Si Si Si O Si O O O Si O O O O O O O O Si O O O O O Si O O Hf O Hf O O O O O O Hf O O O Hf Hf O Hf O O Hf Hf Hf O O Hf O Hf O O Hf Hf Hf O Hf O O O Hf O O Hf Hf Hf O O O O O O Hf O O Hf O O O O O O O O O O Hf O O Hf Hf O O O O O O O O O O B O B B O B O O B Hg Hg O B", "tags": "0000100111000100000111001101100111011011100001101100001110011011110010002212121222122121222221112111211221222211221221211221112222211111121111111111111111111111111", "positions_angstrom": [[8.664, 9.329, 6.337], [10.185, 8.838, 6.276], [7.684, 6.596, 6.19], [7.259, 2.282, 8.616], [7.34, 9.389, 13.015], [2.057, 10.131, 6.258], [5.978, 1.662, 7.822], [6.998, 8.413, 16.522], [4.492, 7.743, 11.999], [2.84, 2.396, 9.203], [9.453, 3.037, 5.343], [3.985, 9.291, 7.733], [4.941, 5.082, 6.363], [9.779, 9.786, 9.876], [10.035, 4.465, 7.592], [1.264, 8.725, 8.321], [8.048, 9.364, 7.857], [1.68, 3.224, 8.389], [7.469, 8.053, 8.656], [3.146, 5.52, 11.562], [3.596, 7.34, 9.621], [2.236, 0.625, 11.612], [6.226, 5.941, 5.847], [8.746, 0.332, 5.726], [5.314, 4.42, 9.291], [4.173, 6.552, 10.924], [8.416, 2.32, 7.5], [8.873, 0.412, 10.638], [4.171, 3.287, 9.445], [5.539, 1.998, 6.276], [4.389, 0.881, 6.006], [9.53, 6.725, 11.741], [0.97, 7.633, 10.582], [7.753, 1.176, 9.733], [3.386, 0.126, 7.047], [3.472, 10.353, 12.316], [0.508, 5.101, 10.019], [2.026, 5.938, 6.21], [8.276, 10.203, 11.976], [4.648, 9.37, 11.818], [6.785, 3.694, 9.248], [6.88, 1.986, 5.353], [7.811, 8.13, 5.588], [4.512, 8.522, 9.034], [0.859, 4.606, 8.506], [9.776, 1.628, 11.252], [9.334, 2.554, 12.502], [1.22, 8.806, 6.7], [0.437, 6.235, 11.198], [5.366, 5.575, 10.428], [9.922, 4.499, 5.963], [8.8, 5.603, 5.568], [1.813, 5.718, 7.811], [5.887, 7.891, 8.515], [7.974, 6.873, 11.593], [2.478, 1.97, 10.744], [5.837, 9.891, 12.748], [4.932, 5.23, 7.966], [3.539, 5.602, 5.744], [1.693, 10.07, 10.556], [1.349, 0.977, 12.904], [0.9, 5.006, 5.447], [4.849, 9.592, 10.223], [0.74, 9.022, 9.815], [7.748, 7.723, 10.214], [7.366, 7.794, 12.753], [4.967, 3.49, 6.052], [1.839, 7.519, 5.957], [-0.349, 8.25, 17.294], [8.409, 1.913, 5.929], [7.998, 6.759, 7.804], [3.024, 1.074, 8.291], [5.86, 4.856, 22.607], [6.972, 3.106, 22.316], [4.145, 10.049, 19.931], [9.693, 10.104, 22.119], [7.438, 5.343, 11.873], [7.302, 1.357, 24.13], [5.579, 6.532, 18.498], [4.493, 1.354, 24.082], [9.692, 3.099, 22.115], [3.196, 10.103, 23.705], [1.56, 1.831, 15.15], [1.723, 10.103, 22.313], [6.973, 10.108, 22.317], [1.328, 8.555, 18.554], [0.608, 1.353, 22.596], [5.609, 4.805, 20.468], [0.61, 8.354, 22.598], [2.051, 8.354, 24.128], [2.051, 1.356, 24.122], [8.448, 3.104, 23.703], [0.61, 4.852, 22.597], [9.433, 3.105, 20.016], [8.286, 1.388, 20.307], [7.862, -0.344, 18.533], [5.861, 8.358, 22.605], [2.029, 5.28, 16.79], [9.505, 6.577, 19.97], [1.15, 5.843, 12.619], [4.444, 10.106, 22.122], [4.317, 6.638, 20.036], [1.534, 4.618, 18.631], [8.447, 10.106, 23.705], [7.304, 4.855, 24.133], [1.573, 1.357, 18.944], [9.745, 1.354, 24.075], [4.494, 4.855, 24.081], [1.722, 6.604, 22.315], [5.857, 1.357, 22.606], [5.364, -0.214, 18.245], [3.06, 8.162, 19.81], [3.196, 6.603, 23.707], [3.194, 3.104, 23.706], [9.336, 10.099, 20.012], [9.69, 6.602, 22.115], [4.494, 8.353, 24.078], [2.667, -0.32, 18.455], [2.051, 4.853, 24.127], [0.317, 8.459, 20.382], [5.585, 1.315, 20.43], [8.45, 6.604, 23.706], [7.304, 8.36, 24.132], [0.32, 1.395, 20.52], [4.183, 3.094, 19.95], [0.349, 4.734, 20.431], [4.443, 6.604, 22.122], [9.746, 4.852, 24.072], [4.443, 3.104, 22.123], [1.723, 3.105, 22.31], [9.746, 8.349, 24.074], [8.104, 6.472, 18.398], [3.14, 5.008, 19.824], [5.595, 8.456, 20.338], [2.802, 2.935, 18.433], [6.94, 8.235, 18.571], [8.312, 4.857, 20.304], [6.972, 6.607, 22.322], [6.848, 1.406, 18.869], [6.9, 4.844, 18.881], [3.08, 1.317, 20.336], [8.324, 8.281, 20.111], [5.535, 3.084, 18.453], [9.575, 4.153, 12.169], [0.629, 6.5, 18.739], [8.962, 7.805, 15.291], [0.512, 6.719, 15.676], [0.26, 3.015, 18.465], [2.33, 7.656, 16.94], [7.691, 9.655, 14.582], [7.862, 8.62, 15.523], [8.005, 3.115, 18.456], [0.82, 1.601, 13.98], [-0.464, 7.591, 16.097], [10.033, 2.072, 13.887], [1.662, 6.56, 16.444], [7.721, 2.972, 12.552], [3.123, 5.302, 13.95], [8.17, 4.257, 12.18], [2.426, 3.576, 14.658], [3.984, -0.355, 16.48], [0.166, -0.133, 18.49], [2.466, 5.565, 12.762]]}, "run_times": ["melt and quench of 2 cells with the learned potential PET-MAD, 64 runs (163 atoms): 2,008 to 6,392 s each on 4 vCPUs (AMD EPYC, Intel Xeon).", "r²SCAN relaxation, 120 runs (163 atoms): 135 to 1,587 s each on 16 vCPUs (AMD EPYC, Intel Xeon).", "HSE06 single point, 3 runs (163 atoms): 745 to 1,022 s each on 16 vCPUs (Intel Xeon)."]}